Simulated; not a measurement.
{"material": "monolayer ZrS₂ on Mg(0001)", "family": "contacts to monolayer semiconductors", "design": {"channel": "ZrS2", "contact": "Mg", "face": null}, "system": "monolayer ZrS₂ on Mg(0001)", "channel": "ZrS₂", "contact": "Mg", "contact_structure": "hcp", "contact_face": "(0001)", "method": "One unstrained sheet on a slab of the contact, relaxed in r²SCAN+rVV10 by our DFT code, with 0.1 eV of Gaussian smearing, from a structure that the learned potential PET-MAD had chosen and relaxed. The free sheet's HSE06 band edges, with spin–orbit shifts from r²SCAN in VASP, are placed by the electrostatic potential at the sheet's innermost atoms. The values are the cells' weighted mean.", "check_against_measurements": {"summary": "Against published spectra of 18 monolayers on clean conductors (such as those of Bruix et al.), hole barriers were 0.20 eV off (root mean square, and 0.64 at worst), and the change from one channel to another 0.13 eV off, while three monolayer transistors' electron barriers (Xing et al. and Liu et al.) were 0.16 to 0.63 eV under the calculated ones. The change from one contact to another is much less sure: in those spectra it was 0.23 eV off, no better than predicting no change (0.20), and in devices, mostly of thicker flakes that were calculated as one sheet, it was 0.34 eV off against 0.42, a gain that rests on one laboratory's series, with only 5 of 14 large calculated changes measured at half their size or more. One more measured contact gave no result, as its relaxation didn't settle. A later comparison, with one spectrum each of MoSSe, WSSe, PtTe₂, phosphorene, arsenene and PbI₂ (such as that of Sakano et al.), was worse: their hole barriers were 0.38 eV off (0.73 for phosphorene), and a change of channel 0.41 eV, against 0.73 for predicting none. Beyond those, only the dichalcogenides of Mo and W, PtSe₂, InSe and GaSe were compared. The other properties, the metallic compounds and most of the other contacts weren't.", "properties": {"electron barrier": {"bar": "missed, with an error of 0.23 eV in a change of contact in spectra, against 0.20 for predicting no change, though it met the bar in devices and, over all the spectra, for a change of channel", "least_change_taken_as_resolved": "0.45 eV"}, "hole barrier": {"bar": "missed, with an error of 0.23 eV in a change of contact in spectra, against 0.20 for predicting no change, though it met the bar in devices and, over all the spectra, for a change of channel", "least_change_taken_as_resolved": "0.45 eV"}}, "failed": {"a barrier's change between two contacts, against spectra": "an error in a change of 0.23 eV, against a bar of 0.40 and 0.20 for predicting no change, though it beat that against devices"}}, "limits": "This is an ideal, clean and static contact to an undoped sheet, unlike a metal that is evaporated straight onto one. The free sheet's edges are moved rigidly, which leaves out the contact's screening of the gap and the mixing of their states. Barriers read from transistors can be far lower. Only pure Fe, Co and Ni have spin, and no charge density wave is looked for, though a contact's free top layer can relax into one. The sheet can shift one thin slab's work function by up to about 0.3 eV.", "caution": "Some of these results are doubtful; see the notes after them.", "definitions": "The electron barrier is the sheet's conduction edge less the Fermi level, and the hole barrier the Fermi level less its valence edge. The spacing is between the two facing planes of atoms. The work of separation parts the two without letting either relax.", "free_sheet": {"structure": "1T", "lattice_A": [3.678, 3.678], "ionisation_energy_eV": 7.059, "electron_affinity_eV": 5.073}, "values": {"electron_barrier_eV": 0.339, "hole_barrier_eV": 1.647, "work_function_of_slab_underside_eV": 3.753, "vacuum_level_change_on_adding_sheet_eV": 1.448, "rigid_work_of_separation_J_per_m2": 1.04, "spacing_between_outer_planes_A": 2.143}, "cells": [{"contact_thickness": "4 planes", "contact_strains": [0.0037, 0.0037], "area_A2": 35.15, "weight": 0.5, "values": {"electron_barrier_eV": 0.333, "hole_barrier_eV": 1.653, "work_function_of_slab_underside_eV": 3.672, "vacuum_level_change_on_adding_sheet_eV": 1.512, "rigid_work_of_separation_J_per_m2": 1.075, "spacing_between_outer_planes_A": 2.119}, "largest_force_eV_per_A": 0.028, "structure_from_learned_potential": {"cell_A": [[-0.0, 6.371, 0.0], [-5.517, -3.185, 0.0], [0.0, 0.0, 26.849]], "symbols": ["Zr", "S", "S", "Zr", "S", "S", "Zr", "S", "S", "Mg", "Mg", "Mg", "Mg", "Mg", "Mg", "Mg", "Mg", "Mg", "Mg", "Mg", "Mg", "Mg", "Mg", "Mg", "Mg"], "positions_A": [[-4.598, 0.542, 18.436], [-4.589, 2.66, 19.848], [-2.754, 1.599, 16.952], [-0.92, 0.534, 18.438], [-0.922, 2.658, 19.848], [0.922, 1.599, 16.762], [-2.753, 3.725, 18.435], [-2.758, 5.853, 19.85], [-0.914, 4.786, 16.77], [0.007, 3.207, 14.787], [-2.755, 1.597, 14.498], [-0.009, 0.002, 14.786], [-2.739, -1.599, 14.784], [-4.598, -1.593, 12.196], [-1.839, 0.0, 12.196], [-4.598, 1.593, 12.196], [-1.839, 3.185, 12.196], [0.0, 3.185, 9.609], [-2.759, 1.593, 9.609], [0.0, 0.0, 9.609], [-2.759, -1.593, 9.609], [-4.598, -1.593, 7.0], [-1.839, 0.0, 7.0], [-4.598, 1.593, 7.0], [-1.839, 3.185, 7.0]]}, "structure_after_dft": {"cell_A": [[-0.0, 6.371, 0.0], [-5.517, -3.185, 0.0], [0.0, 0.0, 26.849]], "symbols": ["Zr", "S", "S", "Zr", "S", "S", "Zr", "S", "S", "Mg", "Mg", "Mg", "Mg", "Mg", "Mg", "Mg", "Mg", "Mg", "Mg", "Mg", "Mg", "Mg", "Mg", "Mg", "Mg"], "positions_A": [[-4.581, 0.539, 18.473], [-4.593, 2.656, 19.88], [-2.755, 1.6, 16.957], [-0.924, 0.548, 18.474], [-0.922, 2.662, 19.88], [0.922, 1.599, 16.791], [-2.762, 3.71, 18.474], [-2.753, 5.85, 19.88], [-0.917, 4.784, 16.805], [0.006, 3.202, 14.805], [-2.758, 1.594, 14.512], [-0.014, 0.001, 14.805], [-2.748, -1.602, 14.805], [-4.598, -1.593, 12.188], [-1.839, 0.0, 12.188], [-4.598, 1.593, 12.188], [-1.839, 3.185, 12.188], [0.0, 3.185, 9.581], [-2.759, 1.593, 9.581], [0.0, 0.0, 9.581], [-2.759, -1.593, 9.581], [-4.598, -1.593, 6.951], [-1.839, 0.0, 6.951], [-4.598, 1.593, 6.951], [-1.839, 3.185, 6.951]]}}, {"contact_thickness": "5 planes", "contact_strains": [0.0037, 0.0037], "area_A2": 35.15, "weight": 0.5, "values": {"electron_barrier_eV": 0.345, "hole_barrier_eV": 1.641, "work_function_of_slab_underside_eV": 3.833, "vacuum_level_change_on_adding_sheet_eV": 1.384, "rigid_work_of_separation_J_per_m2": 1.004, "spacing_between_outer_planes_A": 2.167}, "largest_force_eV_per_A": 0.006, "structure_from_learned_potential": {"cell_A": [[-0.0, 6.371, 0.0], [-5.517, -3.185, 0.0], [0.0, 0.0, 29.43]], "symbols": ["Zr", "S", "S", "Zr", "S", "S", "Zr", "S", "S", "Mg", "Mg", "Mg", "Mg", "Mg", "Mg", "Mg", "Mg", "Mg", "Mg", "Mg", "Mg", "Mg", "Mg", "Mg", "Mg", "Mg", "Mg", "Mg", "Mg"], "positions_A": [[-4.598, 0.545, 21.016], [-4.59, 2.664, 22.429], [-2.755, 1.601, 19.532], [-0.921, 0.536, 21.019], [-0.921, 2.66, 22.429], [0.921, 1.6, 19.342], [-2.752, 3.726, 21.016], [-2.759, 5.854, 22.43], [-0.915, 4.788, 19.352], [0.01, 3.208, 17.369], [-2.752, 1.598, 17.079], [-0.006, 0.004, 17.366], [-2.738, -1.598, 17.367], [-4.598, -1.593, 14.778], [-1.839, 0.0, 14.778], [-4.598, 1.593, 14.778], [-1.839, 3.185, 14.778], [0.0, 3.185, 12.2], [-2.759, 1.593, 12.2], [0.0, 0.0, 12.2], [-2.759, -1.593, 12.2], [-4.598, -1.593, 9.608], [-1.839, 0.0, 9.608], [-4.598, 1.593, 9.608], [-1.839, 3.185, 9.608], [0.0, 3.185, 7.0], [-2.759, 1.593, 7.0], [0.0, 0.0, 7.0], [-2.759, -1.593, 7.0]]}, "structure_after_dft": {"cell_A": [[-0.0, 6.371, 0.0], [-5.517, -3.185, 0.0], [0.0, 0.0, 29.43]], "symbols": ["Zr", "S", "S", "Zr", "S", "S", "Zr", "S", "S", "Mg", "Mg", "Mg", "Mg", "Mg", "Mg", "Mg", "Mg", "Mg", "Mg", "Mg", "Mg", "Mg", "Mg", "Mg", "Mg", "Mg", "Mg", "Mg", "Mg"], "positions_A": [[-4.582, 0.543, 21.1], [-4.602, 2.66, 22.508], [-2.759, 1.597, 19.592], [-0.935, 0.545, 21.1], [-0.916, 2.662, 22.508], [0.919, 1.596, 19.434], [-2.76, 3.702, 21.1], [-2.757, 5.839, 22.508], [-0.92, 4.782, 19.444], [0.004, 3.198, 17.391], [-2.759, 1.594, 17.12], [-0.013, -0.001, 17.391], [-2.75, -1.602, 17.391], [-4.598, -1.593, 14.766], [-1.839, 0.0, 14.766], [-4.598, 1.593, 14.766], [-1.839, 3.185, 14.766], [0.0, 3.185, 12.159], [-2.759, 1.593, 12.159], [0.0, 0.0, 12.159], [-2.759, -1.593, 12.159], [-4.598, -1.593, 9.538], [-1.839, 0.0, 9.538], [-4.598, 1.593, 9.538], [-1.839, 3.185, 9.538], [0.0, 3.185, 6.918], [-2.759, 1.593, 6.918], [0.0, 0.0, 6.918], [-2.759, -1.593, 6.918]]}}], "notes_on_the_results": {"notes": ["the sheet is chemically bound, by over 1 J/m², so mixed states may lie in its gap, and the barriers only say where the free sheet's edges would lie"]}, "run_times": ["starting structure from the learned potential PET-MAD, 2 runs (25 to 29 atoms): 21 to 24 s each on 16 vCPUs (AMD EPYC).", "r²SCAN+rVV10 relaxation in our DFT code, 2 runs (25 to 29 atoms): 42 to 60 s each on 16 vCPUs (AMD EPYC).", "r²SCAN+rVV10 single point in our DFT code, 2 runs (25 to 29 atoms): 34 to 50 s each on 16 vCPUs (AMD EPYC).", "r²SCAN+rVV10 single points on the whole and its two parts in our DFT code, 2 runs (25 to 29 atoms): 36 to 44 s each on 16 vCPUs (AMD EPYC)."]}